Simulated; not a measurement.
{"formula": "CuMgBr4", "space_group": "C2/m", "property": "relaxed structure and formation energy", "method": {"name": "r²SCAN+rVV10", "program": "dft", "known_error": "On layered crystals in our tests, it missed measured formation enthalpies by 0.08 eV per atom and volumes by 1.9% on average. Its competing phases and elements may have used any of our builds. Put on one zero, their energies agreed within 0.13 meV per atom in nine of ten, but about one magnetic run in fifty ended in another state."}, "notes": ["DFT took every step of the relaxation. No distortion of lower symmetry was looked for, except any that an order of spins or orbitals brings, so the crystal may be unstable against one.", "The hull is built from a list of measured and predicted phases of these elements, in the same method. Most of those were relaxed by a learned potential and then loosely by DFT, which in a few left the potential's cell as it was.", "In our tests the cohesive energies of 22 transition metals missed by 0.4 eV per atom on average, and a compound carries its elements' errors in proportion.", "A label such as Br1 counts that element's sites, in the structure's order.", "The formation energy is relative to fcc Cu, hcp Mg and solid Br₂.", "Our list of phases has no other structure of this formula, so none was compared.", "Its gap is called direct or indirect in the zone of the magnetic cell, which is twice as large as the crystal's primitive cell and folds its bands.", "Without a U, the gap in r²SCAN+rVV10 of a compound with moments on an open d shell can be several times too narrow.", "r²SCAN+rVV10 can choose the wrong magnetic order, or give one to a crystal that really has none."], "caution": "Some of these results are doubtful; see the notes after them.", "structure": {"cell": {"a": 13.668, "b": 3.844, "c": 6.359, "beta": 115.49}, "sites": [["Cu", "2a", 0, 0, 0], ["Mg", "2d", 0, 0.5, 0.5], ["Br", "4i", 0.1168, 0, 0.7984], ["Br", "4i", 0.3777, 0, 0.7157]], "relaxed_in": "r²SCAN+rVV10", "before_relaxation": {"source": "a calculated one from the Alexandria database", "space_group": "C2/m", "cell": {"a": 15.111, "b": 3.838, "c": 6.515, "beta": 115.31}, "sites": [["Cu", "2a", 0, 0, 0], ["Mg", "2d", 0, 0.5, 0.5], ["Br", "4i", 0.1088, 0, 0.7861], ["Br", "4i", 0.3915, 0, 0.7289]]}}, "values": {"formation_energy_eV_per_atom": -1.026, "energy_above_hull_meV_per_atom": 40, "cohesive_energy_eV_per_atom": 3.0, "band_gap_eV": 0.09, "gap_is_direct": false, "least_direct_gap_eV": 0.23, "density_g_per_cm3": 4.49, "volume_Å3_per_atom": 25.14, "magnetic_order": "antiferromagnetic", "kind_of_order_is_decided_in_this_method": false, "net_moment_μB_per_formula_unit": 0.0, "dimensions_of_bonding": 2, "is_polar": false, "nearest_neighbours_Å": {"Cu–Br": 2.44, "Mg–Br": 2.58}, "neighbours": {"Cu": "6 Br (2 at 2.44 and 4 at 2.68 Å) [CuBr₆ octahedron]", "Mg": "6 Br (2 at 2.58 and 4 at 2.69 Å) [MgBr₆ octahedron]", "Br1": "1 Cu at 2.44 Å and 2 Mg at 2.69 Å", "Br2": "1 Mg at 2.58 Å and 2 Cu at 2.68 Å"}, "shortest_distances_of_other_pairs_Å": {"Cu–Mg": 3.72, "Cu–Cu": 3.84, "Mg–Mg": 3.84}, "lowest_mixture_of_other_formulas": [{"formula": "CuBr2", "space_group": "C2/m", "share_of_atoms": 0.5, "formation_energy_eV_per_atom": -0.422, "structure_is_from": "the Materials Project"}, {"formula": "MgBr2", "space_group": "P-3m1", "share_of_atoms": 0.5, "formation_energy_eV_per_atom": -1.71, "structure_is_from": "the Materials Project"}], "energy_above_that_mixture_meV_per_atom": 40}, "notes_on_the_results": {"notes": ["Through its 6 Br, Cu shares edges with 2 Cu and 4 Mg. Through its 6 Br, Mg shares edges with 4 Cu and 2 Mg.", "The strongest bonds, judged by their lengths, form layers, and the shortest contact between those is Br–Br at 3.82 Å.", "The magnetic order is undecided, since the lowest states are too close to rank with confidence."]}, "run_times": {"relaxation_and_ground_state": ["The learned potential PET-MAD, first guess at the structure, which DFT may not use (6 atoms): 9 s on 4 vCPUs (AMD EPYC).", "r²SCAN+rVV10 single point, 10 runs (6 atoms): from 9 s (135 k-points, light settings) to 18 s (160 k-points, spin-polarised, light settings) on 4 vCPUs (Intel Xeon), summing to 2.2 min.", "r²SCAN+rVV10 single point, 25 runs (spin-polarised): from 3 s (12 atoms, 64 k-points, light settings) to 20 s (24 atoms, 50 k-points, light settings) on 16 vCPUs, summing to 3.7 min.", "r²SCAN+rVV10 relaxation, 14 runs (spin-polarised): from 3 s (6 atoms, 120 k-points, 2 steps) to 92 s (24 atoms, 192 k-points, 2 steps) on 16 vCPUs, summing to 6.7 min.", "r²SCAN+rVV10 single point with band energies, 3 runs (12 atoms, 384 k-points, spin-polarised): from 21 s (bands at 33 k-points) to 58 s (bands at 236 k-points) on 16 vCPUs (Intel Xeon), summing to 1.8 min.", "Together these used 3.4 vCPU-hours."]}}